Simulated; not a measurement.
{"formula": "Sr2PtBi2", "space_group": "C2/m", "property": "plasma frequency and Fermi velocity", "method": {"name": "r²SCAN+rVV10", "program": "The DFT code and BoltzTraP2 26.3.1", "known_error": "In our tests on 28 metals, its plasma frequencies missed the measured ones by 13% in the median and were mostly too high, most of all in the magnets Fe and FeSn, at 1.7 and 2.6 times the measured."}, "notes": ["BoltzTraP2 interpolated the bands from 4075 irreducible k-points. The sums over the Fermi surface are at 300 K, without spin–orbit coupling. The plasma frequency is Drude's, unscreened. All electrons are taken to have one mean free path λ, which isn't calculated. Correlations that make electrons heavier are left out.", "These are the figures of the magnetic order that is given, and can change much with that order."], "caution": "The crystal's structure or ground state is in some doubt; see the notes after the results.", "values": {"plasma_frequency_eV": 2.43, "rms_fermi_velocity_1e5_m_per_s": 4.38, "resistivity_times_mean_free_path_1e-16_ohm_m2": 39.7, "lowest_plasma_frequency_eV": 1.94, "highest_plasma_frequency_eV": 2.96, "resistivity_times_mean_free_path_along_best_axis_1e-16_ohm_m2": 28.6, "resistivity_times_mean_free_path_along_worst_axis_1e-16_ohm_m2": 58.8, "spin_polarisation_of_current_percent": 9}, "structure": {"cell": {"a": 11.762, "b": 4.796, "c": 12.106, "beta": 118.44}, "sites": [["Sr", "4i", 0.0029, 0, 0.3353], ["Sr", "4i", 0.183, 0, 0.1237], ["Pt", "4i", 0.2765, 0, 0.6605], ["Bi", "4i", 0.3402, 0, 0.4502], ["Bi", "4i", 0.4764, 0, 0.1267]], "relaxed_in": "r²SCAN+rVV10", "starting_structure": "a calculated one from the Alexandria database"}, "ground_state": {"method": "r²SCAN+rVV10", "program": "dft", "energy_above_hull_meV_per_atom": 51, "magnetic_order": "ferromagnetic", "kind_of_order_is_decided_in_this_method": false}, "notes_on_the_results": {"notes": ["The plasma frequency is 2.96 eV along b, 2.26 at 2° from [10−1] and 1.94 along [101], with a root mean square of 2.43.", "The resistivity times λ is 28.6 × 10⁻¹⁶ Ω m² along b, 42.2 at 7° from [10−1] and 58.8 at 9° from [101], with a harmonic mean of 39.7.", "The mean plasma frequency is 1.79 eV for the majority spin and 1.64 eV for the minority spin, which add in squares. In these sums the two spins have 0.23 and 0.12 states per eV and atom, with root-mean-square velocities of 3.99 and 5.04 × 10⁵ m/s. With one relaxation time, the current's spin polarisation is 9%, in favour of the majority spin.", "The remaining notes are on the crystal's structure and ground state.", "The magnetic order is undecided, since a rougher run with opposed spins, which are slight within the atomic spheres, ended near or below parallel spins and wasn't followed up. DFT often gives a metal weak moments that the real one lacks, so this one's may not be real."]}, "run_times": {"this_property": ["r²SCAN+rVV10 single point with band energies, 14 runs (10 atoms, 405 k-points, spin-polarised): from 49 s (bands at 82 k-points) to 1.7 min (bands at 320 k-points) on 16 vCPUs (AMD EPYC), summing to 18 min.", "BoltzTraP2, band interpolation and Boltzmann transport, 4 runs (10 atoms): from 4 s (10 bands, 82 irreducible k-points) to 23 s (11 bands, 1,667 irreducible k-points) on 4 vCPUs (AMD EPYC), summing to 39 s.", "BoltzTraP2, band interpolation and Boltzmann transport (10 atoms, 11 bands, 4,075 irreducible k-points): 60 s on 32 vCPUs (AMD EPYC).", "Together these used 5.3 vCPU-hours."]}}